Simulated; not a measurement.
{"formula": "Zr2Ni2SnSb", "space_group": "I-42d", "property": "optical response and colour of a metal", "method": {"name": "r²SCAN", "program": "dft", "known_error": "In our tests on 21 metals, its reflectance near 633 nm missed the measured one by 4 percentage points in the median, but by 19 to 28 in copper, TiN and AuAl₂, and in an earlier test by 38 in VN."}, "notes": ["The spectrum is that of independent particles, without local fields or spin–orbit coupling. The free electrons' damping isn't calculated, but taken as 0.1 eV. The transitions between bands are smeared by 0.1 eV, and their lifetimes, which would smooth peaks and dips, are left out.", "A reflectance is a flat surface's at normal incidence, and the colour is that of its mirror reflection in daylight. They and ε are means over polarisations. The film is free-standing and has that mean ε, and the sunlight is AM1.5G. The sphere is far smaller than the wavelength, and a value for a range is a mean over photon energy.", "The lowest plasmon is taken as the first energy at which ε₁ rises through zero with an ε₂ under 2, or under 5 if that zero is sharp. The strongest peak of energy loss can lie far higher."], "structure": {"cell": {"a": 6.109, "c": 12.228}, "sites": [["Zr", "8c", 0, 0, 0.248], ["Ni", "8d", 0.254, 0.25, 0.125], ["Sn", "4a", 0, 0, 0], ["Sb", "4b", 0, 0, 0.5]], "relaxed_in": "r²SCAN", "starting_structure": "a guess, made by putting other elements into another crystal's structure, and relaxing or resizing it with learned potentials"}, "values": {"unscreened_plasma_energy_of_free_electrons_eV": 3.42, "least_unscreened_plasma_energy_over_polarisations_eV": 3.3, "polarisation_of_plasmon_and_onset": "none, as they are those of the mean ε", "lowest_plasmon_eV": 0.84, "interband_onset_eV": null, "width_of_clear_window_above_plasmon_eV": 0.11, "reflectance_percent": {"450 nm": 47, "550 nm": 46, "633 nm": 45, "650 nm": 45}, "permittivity_at_633_nm": {"ε1": 20, "ε2": 13}, "interband_ε2": {"0.5 eV": 1.3, "0.75 eV": 0.7, "1 eV": 1.1, "1.25 eV": 2.0, "1.5 eV": 1.6, "2 eV": 14, "3 eV": 23, "5 eV": 12}, "colour_CIELAB": {"L*": 73, "a*": 1, "b*": -1, "C*": 1}, "sunlight_absorbed_by_an_opaque_piece_percent": 57, "daylight_through_a_10_nm_film_percent": 24, "width_of_hyperbolic_range_eV": 0.0, "absorption_of_a_small_sphere_in_water_um2_per_um3": {"400 to 700 nm": 6.4, "700 to 1350 nm": 1.6}, "mean_interband_ε2_from_800_to_2500_nm": 1.3}, "ground_state": {"method": "r²SCAN", "program": "dft", "energy_above_hull_meV_per_atom": 0, "magnetic_order": "none"}, "notes_on_the_results": {"notes": ["The free electrons' plasma energy is 3.42 eV (3.5 across c and 3.3 along c). With the transitions between bands, the lowest plasmon lies at 0.84 eV, where the mean ε₁ rises through zero and ε₂, with the free electrons' part, is 2.8. With such a loss a zero counts only if its width is under a fifth of its energy, and this one's width is 0.12 eV, which depends on the assumed damping.", "Up to 8 eV, the mean ε₂ of the transitions between bands has local peaks of 26 at 3.2 eV and 16 at 4.3 eV. It is already over 1 at 0.3 eV, the lowest energy that is looked at, so no onset is given. But it falls under 1 higher up. Counting only energies below 5 eV, it stays there longest from 0.55 eV, and that stretch ends at 0.95 eV. It stays under 1 from the plasmon up to 0.95 eV, which is a clear window of 0.11 eV.", "Between 0.5 and 5 eV, a small sphere of it in water absorbs with its most prominent peak at 0.77 eV, where its cross-section for each volume is 26 μm² per μm³ and ε is −3.4 + 3.1i. By 5 eV that cross-section has risen further, to 45. The sphere's plasmon needs ε₁ near −3.5 and a small ε₂.", "From 3.54 eV to 3.75 eV, ε₁ is negative for one polarisation and positive for another. But to count as hyperbolic it has to be larger in size than ε₂ in both, and no such range is 0.05 eV wide. Within that stretch it comes nearest at 3.60 eV, where ε is 0.14 + 17i across c and −0.15 + 17i along c."]}, "run_times": {"this_property": ["r²SCAN single point with independent-particle optics (12 atoms, 245 k-points, 199 bands, k·p interpolation between the k-points): 2.6 min on 4 vCPUs (AMD EPYC)."]}}